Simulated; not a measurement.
{"step": "Si3H8* → SiH3SiHSiH3* + H*", "covered_by": "N(CH3)2*, 5 in the cell, or 3.7 a nm²", "face": "C54-TiSi₂(111)", "about": "Part of a network of reactions for the thermal atomic layer deposition of TiSi2 on itself. The slab was cut from the crystal at rev-vdW-DF2's lattice (a = 4.805, b = 8.267, c = 8.541 Å), and is 6.9 Å thick, with its lowest 42% of atoms held and Si outermost. In rev-vdW-DF2 it had the lowest surface energy of 26 endings of 9 low-index faces that aren't polar, each in its smallest cell, at chemical potentials midway between those of the film's equilibria with its two neighbouring solids. In rev-vdW-DF2's tests of this slab with Cl, CO and an adatom, a finer k-mesh than the energies' moved an energy of adsorption by up to 0.01 eV (1.1%), a wider cell (where the site was the same) by 0.006 eV (0.5%), and more held layers by 0.04 eV (3.5%), where the percentages are of those energies' mean size. The film is taken to be this form of the crystal, though it may grow in another, or be amorphous.", "method": "Plane-wave PAW DFT in our DFT code. rev-vdW-DF2 made the structures and vibrations, from starts that learned potentials proposed, and r²SCAN+rVV10, optB88-vdW and RPBE are single points on those structures. optB88-vdW is close kin to rev-vdW-DF2, so their agreement shows little. RPBE has no dispersion, so it binds large fragments too weakly, to the slab and to each other. A star marks what is adsorbed. Energies are electronic, with no zero-point energy unless they say so. PET-MAD ran with D3 dispersion. The slab is Ti24Si48, with its lowest 30 atoms held, in a cell of 1.36 nm² by 25 Å, with a dipole correction. Its k-mesh is 2×2 shifted for structures and 3×3 for energies, which are extrapolated from a Gaussian smearing of 0.2 eV. Each energy had a search for lower electronic states. rev-vdW-DF2's also tested for a magnet, and the other methods have spin only where it found one. In a bond or a structure the slab's atoms are marked (s) and the layer's (l), and z is from the slab's highest atom under the layer alone. Atoms count as bonded within 1.22 times the sum of their covalent radii plus 0.1 Å, and hollows of different stacking aren't told apart. Wavenumbers are with the slab held still, so by the reduced mass the stretch of a bond to one of its atoms is too low, by up to about half where that atom is much the lighter. The layer is held still too, so the stretch of a heavy atom's bond to one of its light atoms can be several times too low. The layer's copies are spectators, and whatever the equation names is added to them. Every structure has that same count, which stay whole on the slab but are arranged anew, and its energy is taken against the layer alone, as its own search arranged it, which needn't be the lowest way. What is added can squeeze the spectators into the rest of a small cell, which can cost more than on a wide face at this coverage. Only a metal atom that is added, bare or in a complex, may bond to spectators, and not if one of its ligands is their like. Any other bond to one counts as another species, and so as another step. Whether such a layer would form, or last at a process's temperature, isn't tested here. Each reactant and product is at its lowest found, in a cell of its own with the whole layer. But Si3H8* was sought by landing the free molecule, so a lower form may lie behind a barrier. A path may pass through such a form, and the values still count from the given one.", "the_layer_alone_in_rev-vdW-DF2": {"copies_by_their_bonds": {"N to 1 Si and 1 Ti": 3, "N to 1 Si": 2}}, "search": "The learned potential PET-MAD began 18 scans and 40 guesses with the bonds half made, tried tops in 64 further arrangements of the spectators, and refined the lowest. A further search put DFT's top on the clean face among the spectators. DFT tried only the lowest few paths, and a lower one may exist. Moves between sites, of the spectators too, are taken to be faster than the step.", "known_errors": ["Against 15 barriers of small molecules on Ru, Rh, Ir and NiAl, derived from measurements (three are those of functionals that match molecular beams, one of them RPBE), the mean absolute error was 0.41 eV (46% of the mean size) in rev-vdW-DF2, 0.50 (55%) in r²SCAN+rVV10, 0.35 (39%) in optB88-vdW and 0.16 (18%) in RPBE. On average rev-vdW-DF2 put the 7 from the gas 0.56 eV (77%) too low, the 5 splittings on the surface 0.29 eV (31%) too low and the 3 recombinations 0.28 eV (22%) too high. In rev-vdW-DF2, 29 differences between them of over 0.2 eV (0.87 on average) were 58% off, and 86% had the right sign. So rev-vdW-DF2 missed our pass mark (0.2 eV and 25%, with differences under 50% off and 85% right in sign). RPBE met it. Trends between faces are barely tested. No measured case had a halogen, a precursor or a large ligand, or was on Mo or a silicide.", "That check is of clean faces. Among spectators only two values were checked, water's binding among O on Ru and CO's barrier to burning among O on Rh (with 0.44 of a layer, against the measured 0.5), and the mean absolute error was 0.18 eV (20% of the mean size) in rev-vdW-DF2, 0.33 (37%) in r²SCAN+rVV10, 0.18 (21%) in optB88-vdW and 0.27 (30%) in RPBE. These are too few for a pass.", "A lower arrangement may exist. A fragment that is no step's reactant has seldom had such a start.", "Of 161 random states and tops on covered faces, a search twice as long from another seed found one lower by over 0.1 eV for 29 (18%), by 1.12 eV at most, and only a higher one for 25. It found one for 1 of the 2 that had none.", "In 14 random cases with no spin in the narrower cells, VASP's r²SCAN+rVV10 gave the saddles' heights over their two ends within 0.008 eV of this program's on average (1.0% of their mean size), and 0.04 eV at worst."], "outcome": "The top is a saddle that was converged on DFT's forces, with a negative curvature along its mode. DFT relaxations from its two sides gave the structures before and after it. Those could stop at 0.05 eV/Å, so either may be a shelf and no true minimum.", "top_above_the_reactants_eV": {"covered": {"rev-vdW-DF2": 0.58, "r²SCAN+rVV10": 0.54, "optB88-vdW": 0.65, "RPBE": 1.55, "range": "1.01 eV, 122% of their mean size (0.11 eV without RPBE)"}, "clean": {"rev-vdW-DF2": 0.07, "r²SCAN+rVV10": 0.06, "optB88-vdW": 0.0, "RPBE": -0.18}}, "top_above_the_free_molecule_eV": {"covered": {"rev-vdW-DF2": 0.16, "r²SCAN+rVV10": 0.13, "optB88-vdW": 0.07, "RPBE": 1.8, "range": "1.73 eV, 320% of their mean size (0.09 eV without RPBE)", "signs": "agree"}, "clean": {"rev-vdW-DF2": -0.74, "r²SCAN+rVV10": -0.76, "optB88-vdW": -0.71, "RPBE": 0.25}}, "top_above_the_products_eV": {"covered": {"rev-vdW-DF2": 0.58, "r²SCAN+rVV10": 0.51, "optB88-vdW": 0.59, "RPBE": 0.4, "range": "0.19 eV, 37% of their mean size (0.08 eV without RPBE)"}, "clean": {"rev-vdW-DF2": 0.42, "r²SCAN+rVV10": 0.4, "optB88-vdW": 0.43, "RPBE": 0.32}}, "reaction_energy_eV": {"covered": {"rev-vdW-DF2": 0.0, "r²SCAN+rVV10": 0.04, "optB88-vdW": 0.06, "RPBE": 1.16, "range": "1.16 eV, 368% of their mean size (0.06 eV without RPBE)", "signs": "too near zero to tell"}, "clean": {"rev-vdW-DF2": -0.36, "r²SCAN+rVV10": -0.34, "optB88-vdW": -0.44, "RPBE": -0.49}}, "rise_of_the_top_from_the_clean_face_eV": {"rev-vdW-DF2": 0.9, "r²SCAN+rVV10": 0.89, "optB88-vdW": 0.78, "RPBE": 1.55, "range": "0.77 eV, 75% of their mean size (0.12 eV without RPBE)", "signs": "agree"}, "rates": {"about": "By transition-state theory, at kT/h over the highest in free energy of the top and the two sides, with no tunnelling, diffusion or count of equivalent paths. Where two fragments meet, a constant is per site, and is to be multiplied by both coverages. The adsorbate's atoms vibrate harmonically on a rigid slab, with imaginary modes and those under 50 cm⁻¹ raised to that, which understates the entropy of what is loosely bound. They leave out the layer's own vibrations and the entropy of its arrangements.", "°C": [200, 300, 400], "forward": {"rev-vdW-DF2_zero_point_change_to_the_top_eV": -0.04, "rev-vdW-DF2_prefactor_over_the_top_at_300_°C_per_s": "7.2e+10", "log10_rate_constant_per_s": {"rev-vdW-DF2": [5.1, 6.1, 6.8], "r²SCAN+rVV10": [5.5, 6.4, 7.1], "optB88-vdW": [4.4, 5.5, 6.3], "RPBE": [-5.2, -2.5, -0.5], "range": [10.7, 8.9, 7.6], "range_without_RPBE": [1.1, 0.9, 0.8]}}, "backward": {"rev-vdW-DF2_zero_point_change_to_the_top_eV": -0.02, "rev-vdW-DF2_prefactor_over_the_top_at_300_°C_per_s": "2.0e+12", "log10_rate_constant_per_s": {"rev-vdW-DF2": [6.3, 7.3, 8.1], "r²SCAN+rVV10": [7.1, 8.0, 8.7], "optB88-vdW": [6.2, 7.3, 8.0], "RPBE": [8.3, 9.0, 9.5], "range": [2.1, 1.7, 1.5], "range_without_RPBE": [0.9, 0.7, 0.7]}}, "from_the_gas": {"about": "Of an ideal gas that is trapped at every collision, and then either leaves or takes this step, on 15 sites a nm². It assumes a free way to where the path begins, which may be a ready hole in the layer, so the real chance may be orders of magnitude lower.", "collisions_per_site_and_s_at_10_Pa": [8400.0, 7600.0, 7000.0], "log10_chance_per_collision_if_the_way_in_is_free": {"rev-vdW-DF2": [-7.5, -7.1, -6.8], "r²SCAN+rVV10": [-7.2, -6.8, -6.5], "optB88-vdW": [-6.5, -6.2, -6.1], "RPBE": [-25.0, -21.5, -19.0], "range": [18.5, 15.3, 12.9], "range_without_RPBE": [1.0, 0.9, 0.7]}}}, "in_rev-vdW-DF2": {"apart": {"Si3H8*": "it lies clear of the slab", "H*": "H to 1 Si and 1 Ti", "SiH3SiHSiH3*": "Si to 1 Si and 1 Ti"}, "along_the_path": {"before": {"eV_against_the_top_on_the_structures_mesh": -0.05, "parting_Si5–H7_Å": 1.88, "bonded": "Si to 1 Ti; H to 1 Si and 1 Ti"}, "top": {"eV_against_the_top_on_the_structures_mesh": 0.0, "parting_Si5–H7_Å": 2.15, "bonded": "Si to 1 Ti; H to 1 Si and 1 Ti"}, "after": {"eV_against_the_top_on_the_structures_mesh": -0.09, "parting_Si5–H7_Å": 2.6, "bonded": "Si to 1 Ti; H to 1 Si and 2 Ti"}}, "at_the_top": {"bonds_to_the_slab_Å": {"Si5–Ti(s)": [2.74], "H7–Si(s)": [1.68], "H7–Ti(s)": [1.85]}, "own_bonds_Å": {"Si1–H2": 1.5, "Si1–H3": 1.5, "Si1–H4": 1.5, "Si1–Si5": 2.38, "Si5–H6": 1.51, "Si5–Si8": 2.36, "Si8–H9": 1.5, "Si8–H10": 1.5, "Si8–H11": 1.5}, "bader_charge_e": -0.87, "bader_charges_e": {"Si1": 1.8, "Si5": 0.69, "Si8": 1.78}, "work_function_eV": {"the_layer_alone": 3.29, "with_it": 3.88}, "wavenumbers_cm-1": "423i 70 85 92 106 118 147 179 252 301 390 394 447 471 491 527 690 711 829 855 910 916 927 939 1148 1264 2054 2091 2102 2107 2117 2124 2144", "to_the_nearest_spectators_Å": ["H4–H(l) 2.17", "Si1–H(l) 2.76", "Si1–H(l) 2.87"], "structure_Å": "Si1 0.00 0.00 3.36; H2 1.22 0.29 4.18; H3 -0.97 -0.67 4.28; H4 -0.60 1.32 2.99; Si5 0.63 -1.41 1.55; H6 2.11 -1.44 1.84; H7 0.89 -2.62 -0.21; Si8 -0.01 -3.37 2.72; H9 0.67 -3.40 4.06; H10 0.32 -4.65 2.03; H11 -1.49 -3.37 3.00; Ti(s) 0.27 -1.16 -1.15; Si(s) 2.34 -2.69 -1.07; H(l) -2.23 2.74 2.88; H(l) -2.73 0.31 3.05; H(l) 1.32 2.46 2.65"}}, "notes": ["Si3H8* is bound differently on the clean face (Si to 1 Si and 1 Ti; H to 1 Si and 1 Ti; H to 1 Ti), so the two faces' values are of unlike states.", "On the clean face, the Si–H distance is already 1.94 Å in the minimum before the saddle, which is past what counts as a bond.", "Where a top lies below the reactants or the products, the barrier is only the rise to the higher of those.", "In RPBE the reactant lies above the free molecule at this structure, so barriers and rates from that state mean little there."], "doubts": ["The barrier to getting through the layer from the gas has no estimate here, and may be what limits this step.", "Some of these results are doubtful; see the notes after them."], "notes_on_the_results": {"doubts": ["In rev-vdW-DF2 1 of 5 starts of Si3H8* didn't stay as they were. The lowest of those became SiH3SiH2SiH2* + H*, 0.80 eV above the given state, which may be short-lived.", "On PET-MAD 9 of 56 starts of Si3H8* broke up, so it may split where it reaches the slab, as most of those starts put it in a ready hole in the layer. Its state is only the lowest that stayed whole.", "In rev-vdW-DF2 2 of 5 starts of Si3H8* on the clean face didn't stay as they were. The lowest of those became SiH3SiHSiH3* + H*, 0.03 eV above the given state, which may be short-lived.", "On PET-MAD 20 of 112 starts of Si3H8* on the clean face broke up, so it may split as it lands. Its state is only the lowest that stayed whole.", "SiH3SiHSiH3*, with the layer, moves an atom of the slab by about 0.92 Å, so it doesn't simply lie on the face as that was cut."]}, "run_times": ["a search for a fragment's layers with the learned potential PET-MAD (180 atoms): 5,243 s on 16 vCPUs (AMD EPYC).", "anneals by molecular dynamics, and relaxations with a learned potential, and not DFT (117 atoms): 127 s on one shared H100.", "relaxations with a learned potential, and not DFT (117 atoms): 2 s on one shared H100.", "rev-vdW-DF2 relaxation of a slab in our DFT code, 5 runs (117 atoms): 136 to 310 s each on 16 vCPUs (AMD EPYC, Intel Xeon).", "rev-vdW-DF2 single point on a slab in our DFT code, with a search for lower electronic states, 3 runs (117 to 128 atoms): 78 to 221 s each on 16 vCPUs (AMD EPYC, Intel Xeon).", "a search for a fragment's poses with the learned potential PET-MAD (83 atoms): 1,193 s on 16 vCPUs (AMD EPYC).", "a search for a step's saddles with the learned potential PET-MAD, 3 runs (83 to 128 atoms): 1,326 to 2,508 s each on 16 vCPUs (AMD EPYC, Intel Xeon).", "a search for a fragment's poses among spectators with the learned potential PET-MAD (128 atoms): 1,227 s on 16 vCPUs (AMD EPYC).", "rev-vdW-DF2 search for a saddle and its ends in our DFT code, with the learned potential PET-MAD choosing the steps, 2 runs (128 atoms): 274 to 2,370 s each on 16 vCPUs (AMD EPYC, Intel Xeon).", "r²SCAN+rVV10 single point on a slab in our DFT code, with a search for lower electronic states, 2 runs (117 to 128 atoms): 125 to 179 s each on 16 vCPUs (AMD EPYC).", "optB88-vdW single point on a slab in our DFT code, with a search for lower electronic states, 2 runs (117 to 128 atoms): 46 to 63 s each on 16 vCPUs (AMD EPYC).", "RPBE single point on a slab in our DFT code, with a search for lower electronic states, 2 runs (117 to 128 atoms): 32 to 45 s each on 16 vCPUs (AMD EPYC).", "rev-vdW-DF2 force constants of an adsorbate by finite differences in our DFT code, 2 runs (128 atoms): 725 to 957 s each on 16 vCPUs (Intel Xeon)."]}